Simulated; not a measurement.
{"formula": "TlCu(SO4)(OH)", "space_group": "P2_1/m", "property": "effective masses", "method": {"name": "r²SCAN+rVV10 without spin–orbit coupling or phonons, as the bare bands' conductivity masses, averaged over each edge's carriers at 300 K", "program": "The DFT code and BoltzTraP2 26.3.1", "known_error": "We have no test on magnets or on bands as narrow as its electrons' and holes', whose masses depend strongly on the functional, and whose real carriers often hop as small polarons."}, "notes": ["The layers lie in the ab plane.", "A carrier's mass is the harmonic mean over directions.", "The distance to the next band is the least at one k-point, among the states within 0.1 eV of the edge.", "The moments are held in their order, which a real crystal may have lost at 300 K. Another order, even of nearly the same energy, can halve or double a heavy mass.", "Values are capped at 50 mₑ. A heavier mass is only rough, and the interpolation's noise can make it far too light.", "The remaining notes are on the crystal's structure and ground state.", "Without a U, the gap in r²SCAN+rVV10 of a compound with moments on an open d shell can be several times too narrow.", "r²SCAN+rVV10 can choose the wrong magnetic order, or give one to a crystal that really has none."], "caution": "Some of these results are doubtful; see the notes after them.", "values": {"electron_mass_mₑ": 34, "electron_masses_by_direction_mₑ": {"at 5° from the normal to the ab plane": 18, "along b": 42, "at 5° from a": "over 50"}, "electron_mass_within_layers_mₑ": "over 50", "electron_density_of_states_mass_mₑ": 11, "effective_density_of_conduction_states_at_300_K_per_cm3": 9.6e+20, "distance_to_the_next_conduction_band_of_its_spin_eV": 0.12, "hole_mass_mₑ": "over 50", "hole_masses_by_direction_mₑ": {"at 11° from a": 30, "along b": "over 50", "at 11° from the normal to the ab plane": "over 50"}, "hole_mass_within_layers_mₑ": 42, "hole_density_of_states_mass_mₑ": 20, "effective_density_of_valence_states_at_300_K_per_cm3": 2.3e+21, "distance_to_the_next_valence_band_of_its_spin_eV": 0.07}, "structure": {"cell": {"a": 4.442, "b": 5.809, "c": 8.77, "beta": 95.22}, "sites": [["Tl", "2e", 0.114, 0.25, 0.3963], ["Cu", "2a", 0, 0, 0], ["H", "2e", 0.4086, 0.25, 0.1072], ["S", "2e", 0.4864, 0.25, 0.7747], ["O", "2e", 0.1902, 0.25, 0.109], ["O", "2e", 0.6579, 0.25, 0.6396], ["O", "2e", 0.7094, 0.25, 0.9206], ["O", "4f", 0.3039, 0.0396, 0.783]], "relaxed_in": "r²SCAN+rVV10", "starting_structure": "a measured one from the Crystallography Open Database"}, "ground_state": {"method": "r²SCAN+rVV10", "program": "dft", "energy_above_hull_meV_per_atom": 0, "magnetic_order": "antiferromagnetic", "kind_of_order_is_decided_in_this_method": false}, "notes_on_the_results": {"notes": ["Electrons: 18.0 mₑ at 5° from the normal to the ab plane, 42.3 along b and 130 at 5° from a, with a harmonic mean of 34.4. Within the layers the mass runs from 42.3 mₑ along b to 120 along a, with a harmonic mean of 62, or 45.8 with the heavier counted as 50. Their density-of-states mass, with all bands and valleys, is 11.4 mₑ. At the edge's own wavevector, the next band of its spin lies 0.23 eV higher. Among the states within 0.1 eV of the edge, that vertical distance falls to about 0.12 eV.", "Holes: 29.9 mₑ at 11° from a, 65 along b and 160 at 11° from the normal to the ab plane, with a harmonic mean of 55. Within the layers the mass runs from 30.8 mₑ along a to 65 along b, with a harmonic mean of 41.9, or 38.2 with the heavier counted as 50. Their density-of-states mass, with all bands and valleys, is 20.5 mₑ. At the edge's own wavevector, the next band of its spin lies 0.18 eV lower. Among the states within 0.1 eV of the edge, that vertical distance falls to about 0.07 eV.", "HSE06 puts a band edge in another valley, so the masses may differ from these.", "The gap of these bands, 1.60 eV, is well under HSE06's, 3.89, but HSE06 can overstate the gaps of such compounds, so either may be the nearer.", "The magnetic cell is twice as large as the crystal's primitive cell. That folds the bands, so the next band can be the same one, brought from another wavevector."]}, "run_times": {"this_property": ["r²SCAN+rVV10 single point with band energies, 4 runs (36 atoms, 108 k-points, spin-polarised): from 75 s (bands at 42 k-points) to 5.4 min (bands at 320 k-points) on 16 vCPUs (AMD EPYC), summing to 13 min.", "BoltzTraP2, band interpolation and Boltzmann transport (36 atoms, 14 bands, 72 irreducible k-points): 5 s on 4 vCPUs (AMD EPYC).", "Together these used 3.4 vCPU-hours."]}}